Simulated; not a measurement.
{"formula": "Ba2CaPd4Ge3", "space_group": "P-4m2", "property": "relaxed structure and formation energy", "method": {"name": "r²SCAN", "program": "dft", "known_error": "On alloys and other crystals with few anions or none in our tests, it missed measured formation enthalpies by 0.05 eV per atom and volumes by 1.5% on average. Its competing phases and elements may have used any of our builds. Put on one zero, their energies agreed within 0.13 meV per atom in nine of ten, but about one magnetic run in fifty ended in another state."}, "notes": ["A learned potential took the relaxation's first steps, and DFT finished it. No distortion of lower symmetry was looked for, except any that an order of spins or orbitals brings, so the crystal may be unstable against one.", "The hull is built from a list of measured and predicted phases of these elements, in the same method. Most of those were relaxed by a learned potential and then loosely by DFT, which in a few left the potential's cell as it was.", "In our tests the cohesive energies of 22 transition metals missed by 0.4 eV per atom on average, and a compound carries its elements' errors in proportion.", "The states at the Fermi level are averaged over about 0.1 eV.", "A label such as Pd1 counts that element's sites, in the structure's order.", "Our list of phases has no other structure of this formula, so none was compared."], "values": {"formation_energy_eV_per_atom": -0.702, "energy_above_hull_meV_per_atom": 108, "cohesive_energy_eV_per_atom": 4.12, "band_gap_eV": 0.0, "states_at_fermi_level_per_eV_per_atom": 0.53, "unenhanced_sommerfeld_coefficient_mJ_per_K2_per_mol_of_atoms": 1.26, "density_g_per_cm3": 7.16, "volume_Å3_per_atom": 22.22, "magnetic_order": "none", "dimensions_of_bonding": 3, "is_polar": false, "nearest_neighbours_Å": {"Pd–Ge": 2.56, "Ca–Pd": 2.81, "Ba–Pd": 3.4}, "neighbours": {"Ba": "8 Pd (4 at 3.40 and 4 at 3.45 Å), 6 Ge (4 at 3.46 and 2 at 3.66 Å) and 2 Ca at 3.66 Å [1 more Ge at 3.84 Å]", "Ca": "4 Pd at 2.81 Å, 4 Ge at 3.18 Å and 4 Ba at 3.66 Å [distorted cuboctahedron]", "Pd1 and Pd2": "4 Ge at 2.56 Å, 4 Pd at 3.18 Å and 4 Ba at 3.45 Å", "Pd3": "3 Ge (1 at 2.59 and 2 at 2.81 Å), 2 Ca at 2.81 Å and 4 Ba at 3.40 Å", "Ge1": "4 Pd at 2.81 Å, 4 Ca at 3.18 Å and 4 Ba at 3.66 Å [distorted cuboctahedron]", "Ge2": "5 Pd (4 at 2.56 and 1 at 2.59 Å) and 4 Ba at 3.46 Å [1 more Ba at 3.84 Å]"}, "lowest_mixture_of_other_formulas": [{"formula": "BaPdGe", "space_group": "P2_13", "share_of_atoms": 0.6, "formation_energy_eV_per_atom": -0.822, "structure_is_by_analogy": true}, {"formula": "CaPd2Ge", "space_group": "Pnma", "share_of_atoms": 0.4, "formation_energy_eV_per_atom": -0.793, "structure_is_from": "Alexandria"}], "energy_above_that_mixture_meV_per_atom": 108}, "structure": {"cell": {"a": 4.493, "c": 11.007}, "sites": [["Ba", "2g", 0, 0.5, 0.2627], ["Ca", "1a", 0, 0, 0], ["Pd", "1c", 0.5, 0.5, 0.5], ["Pd", "1d", 0, 0, 0.5], ["Pd", "2g", 0, 0.5, 0.8468], ["Ge", "1b", 0.5, 0.5, 0], ["Ge", "2g", 0, 0.5, 0.6118]], "relaxed_in": "r²SCAN", "before_relaxation": {"source": "a calculated one from the Alexandria database", "space_group": "P-4m2", "cell": {"a": 4.534, "c": 11.105}, "sites": [["Ba", "2g", 0, 0.5, 0.2639], ["Ca", "1a", 0, 0, 0], ["Pd", "1c", 0.5, 0.5, 0.5], ["Pd", "1d", 0, 0, 0.5], ["Pd", "2g", 0, 0.5, 0.8471], ["Ge", "1b", 0.5, 0.5, 0], ["Ge", "2g", 0, 0.5, 0.6111]]}}, "notes_on_the_results": {"notes": ["The formation energy is relative to bcc Ba, fcc Ca, fcc Pd (ferromagnetic in r²SCAN, unlike the real metal; the moments lower that metal by about 10 meV per Pd atom) and diamond Ge.", "No lower state came from starting with parallel spins."]}, "run_times": {"relaxation_and_ground_state": ["The learned potential PET-MAD, first guess at the structure, which DFT may not use (10 atoms): 12 s on 4 vCPUs (AMD EPYC).", "r²SCAN single point, 5 runs (10 atoms): from 31 s (144 k-points, light settings) to 73 s (384 k-points) on 4 vCPUs (Intel Xeon), summing to 4.4 min.", "r²SCAN relaxation (10 atoms, 192 k-points, 6 steps): 9 s on 16 vCPUs (AMD EPYC).", "r²SCAN single point with band energies (10 atoms, 196 k-points, bands at 121 k-points): 17 s on 16 vCPUs (AMD EPYC).", "Together these used 25 vCPU-minutes."]}}